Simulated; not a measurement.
{"fragment": "SiHCl3", "formula": "SiHCl3", "covered_by": "Si*, 25 in the cell, or 15.8 a nm²", "face": "PtSi(011)", "about": "Part of a network of reactions for the thermal atomic layer deposition of PtSi on itself. The slab was cut from the crystal at rev-vdW-DF2's lattice (a = 5.657, b = 3.626, c = 5.967 Å), and is 8.2 Å thick, with its lowest 50% of atoms held and Si outermost. In rev-vdW-DF2 it had the lowest surface energy of 37 endings of 9 low-index faces that aren't polar, each in its smallest cell, at chemical potentials midway between those of the film's equilibria with its two neighbouring solids. In rev-vdW-DF2's tests of this slab with Cl, CO and an adatom, a finer k-mesh than the energies' moved an energy of adsorption by up to 0.02 eV (1.4%), and more held layers by 0.11 eV (9.7%), where the percentages are of those energies' mean size.", "method": "Plane-wave PAW DFT in our DFT code. rev-vdW-DF2 made the structures and vibrations, from starts that learned potentials proposed, and r²SCAN+rVV10, optB88-vdW and RPBE are single points on those structures. optB88-vdW is close kin to rev-vdW-DF2, so their agreement shows little. RPBE has no dispersion, so it binds large fragments too weakly, to the slab and to each other. A star marks what is adsorbed. Energies are electronic, with no zero-point energy unless they say so. PET-MAD ran with D3 dispersion. The slab is Pt48Si48, with its lowest 48 atoms held, in a cell of 1.58 nm² by 30 Å, with a dipole correction. Its k-mesh is 2×2 shifted for structures and 2×2 shifted for energies, which are extrapolated from a Gaussian smearing of 0.2 eV. Each energy had a search for lower electronic states. rev-vdW-DF2's also tested for a magnet, and the other methods have spin only where it found one. In a bond or a structure the slab's atoms are marked (s) and the layer's (l), and z is from the slab's highest atom under the layer alone. Atoms count as bonded within 1.22 times the sum of their covalent radii plus 0.1 Å, and hollows of different stacking aren't told apart. Wavenumbers are with the slab held still, so by the reduced mass the stretch of a bond to one of its atoms is too low, by up to about half where that atom is much the lighter. The layer is held still too, so the stretch of a heavy atom's bond to one of its light atoms can be several times too low. The layer serves as the surface. Its atoms stay near their places in the lowest arrangement found in which all touch the slab, and none of the slab's moves by over about 1.8 Å. Each energy is taken against that layer alone. Whatever the equation names is added to the whole layer. Whether such a layer would form, or last at a process's temperature, isn't tested here.", "the_layer_alone_in_rev-vdW-DF2": {"copies_by_their_bonds": {"Si to 1 Pt and 1 Si": 13, "Si to 1 Si": 7, "Si to 1 Pt and 2 Si": 2, "Si to 2 Pt and 1 Si": 2, "no bond to the slab": 1}, "contacts_of_bonding_length_between_copies": {"Si–Si": 39}, "it_rebuilds_the_face": "It moves atoms of the slab by up to about 0.8 Å."}, "known_errors": ["Against 9 binding energies of H, O and small molecules on Ru, Rh and Ir, derived from measurements, the mean absolute error was 0.33 eV (29% of the mean size) in rev-vdW-DF2, 0.49 (43%) in r²SCAN+rVV10, 0.33 (29%) in optB88-vdW and 0.29 (25%) in RPBE. In rev-vdW-DF2, all of them were too strong. RPBE's error is mostly that of NH₃ and two alkanes, which it binds too weakly or not at all. In rev-vdW-DF2, 7 differences between them of over 0.2 eV (0.61 on average) were 25% off, and 100% had the right sign. So rev-vdW-DF2 missed our pass mark (0.2 eV and 25%, with differences under 50% off and 85% right in sign). Trends between faces are barely tested. No measured case had a halogen, a precursor or a large ligand, or was on Mo or a compound.", "That check is of clean faces. Among spectators only two values were checked, water's binding among O on Ru and CO's barrier to burning among O on Rh (with 0.44 of a layer, against the measured 0.5), and the mean absolute error was 0.18 eV (20% of the mean size) in rev-vdW-DF2, 0.33 (37%) in r²SCAN+rVV10, 0.18 (21%) in optB88-vdW and 0.27 (30%) in RPBE. These are too few for a pass.", "A lower arrangement may exist. A fragment that is no step's reactant has seldom had such a start.", "Of 161 random states and tops on covered faces, a search twice as long from another seed found one lower by over 0.1 eV for 29 (18%), by 1.12 eV at most, and only a higher one for 25. It found one for 1 of the 2 that had none.", "In 14 random cases with no spin in the narrower cells, VASP's r²SCAN+rVV10 gave the saddles' heights over their two ends within 0.008 eV of this program's on average (1.0% of their mean size), and 0.04 eV at worst."], "search": "The learned potential PET-MAD relaxed 112 starts, and then 64 changes to the lowest. The starts brought the free molecule down onto the layer, so a lower form may lie behind a barrier. Another learned potential relaxed the lowest again, with more starts. DFT relaxed 5 of the proposed structures.", "reaction": "SiHCl3(g) → SiHCl3*", "its_energy_eV": {"covered": {"rev-vdW-DF2": -0.44, "r²SCAN+rVV10": -0.44, "optB88-vdW": -0.54, "RPBE": 0.24, "range": "0.78 eV, 188% of their mean size (0.10 eV without RPBE)", "signs": "differ, but only by RPBE's"}, "clean": {"rev-vdW-DF2": -0.37, "r²SCAN+rVV10": -0.42, "optB88-vdW": -0.49, "RPBE": 0.23}}, "rise_from_the_clean_face_eV": {"rev-vdW-DF2": -0.06, "r²SCAN+rVV10": -0.02, "optB88-vdW": -0.04, "RPBE": 0.02, "range": "0.08 eV, of values near zero (0.04 eV without RPBE)", "signs": "too near zero to tell"}, "in_rev-vdW-DF2": {"bonded": "no bond to the slab", "bonded_on_the_clean_face": "no bond to the slab", "bonds_to_the_slab_Å": "none, and the nearest contact is 2.90 Å", "own_bonds_Å": {"Cl1–Si2": 2.05, "Si2–H3": 1.48, "Si2–Cl4": 2.04, "Si2–Cl5": 2.05}, "bader_charge_e": -0.05, "bader_charges_e": {"Cl1": -0.74, "Si2": 2.79, "H3": -0.63, "Cl4": -0.73, "Cl5": -0.74}, "work_function_eV": {"the_layer_alone": 4.58, "with_it": 4.66}, "wavenumbers_cm-1": "13 18 27 34 40 54 164 165 236 460 555 571 743 753 2203", "structure_Å": "Cl1 0.00 0.00 4.91; Si2 -0.02 -2.04 5.18; H3 -0.43 -2.70 3.93; Cl4 -1.33 -2.51 6.68; Cl5 1.87 -2.65 5.69"}, "run_times": ["a search for a fragment's layers with the learned potential PET-MAD (124 atoms): 2,722 s on 16 vCPUs (AMD EPYC).", "anneals by molecular dynamics, and relaxations with a learned potential, and not DFT (121 atoms): 119 s on one shared H100.", "relaxations with a learned potential, and not DFT, 2 runs (121 to 126 atoms): 1 to 21 s each on one shared H100.", "rev-vdW-DF2 relaxation of a slab in our DFT code, 9 runs (121 to 126 atoms): 138 to 953 s each on 16 vCPUs (AMD EPYC, Intel Xeon).", "rev-vdW-DF2 single point on a slab in our DFT code, with a search for lower electronic states, 4 runs (121 to 126 atoms): 53 to 522 s each on 16 vCPUs (AMD EPYC, Intel Xeon).", "a search for a fragment's poses with the learned potential PET-MAD (126 atoms): 540 s on 16 vCPUs (Intel Xeon).", "r²SCAN+rVV10 single point on a slab in our DFT code, with a search for lower electronic states, 2 runs (121 to 126 atoms): 278 to 326 s each on 16 vCPUs (AMD EPYC).", "optB88-vdW single point on a slab in our DFT code, with a search for lower electronic states, 2 runs (121 to 126 atoms): 61 to 74 s each on 16 vCPUs (AMD EPYC, Intel Xeon).", "RPBE single point on a slab in our DFT code, with a search for lower electronic states, 2 runs (121 to 126 atoms): 65 to 108 s each on 16 vCPUs (AMD EPYC, Intel Xeon).", "rev-vdW-DF2 force constants of an adsorbate by finite differences in our DFT code (126 atoms): 810 s on 16 vCPUs (AMD EPYC)."]}